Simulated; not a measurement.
{"formula": "KEu2F8", "space_group": "C2/m", "property": "relaxed structure and formation energy", "method": {"name": "r²SCAN", "program": "dft", "known_error": "On oxides and halides in our tests, it missed measured formation enthalpies by 0.07 eV per atom and volumes by 1% on average. Its competing phases and elements may have used any of our builds. Put on one zero, their energies agreed within 0.13 meV per atom in nine of ten, but about one magnetic run in fifty ended in another state."}, "notes": ["A learned potential took the relaxation's first steps, and DFT finished it. No distortion of lower symmetry was looked for, except any that an order of spins or orbitals brings, so the crystal may be unstable against one.", "The hull is built from a list of measured and predicted phases of these elements, in the same method. Most of those were relaxed by a learned potential and then loosely by DFT, which in a few left the potential's cell as it was.", "The states at the Fermi level are averaged over about 0.1 eV.", "A label such as F1 counts that element's sites, in the structure's order.", "The formation energy is relative to bcc K, distorted bcc Eu (antiferromagnetic in r²SCAN) and F₂ molecules.", "Our list of phases has no other structure of this formula, so none was compared.", "r²SCAN can make the volume of a compound of divalent Eu 5% too small. It also binds trivalent Eu too weakly, by about 0.6 eV for each Eu atom beyond its usual error, in our test against measurement.", "r²SCAN can choose the wrong magnetic order in a metal."], "caution": "Some of these results are doubtful; see the notes after them.", "structure": {"cell": {"a": 6.935, "b": 10.722, "c": 4.334, "beta": 98.61}, "sites": [["K", "2a", 0, 0, 0], ["Eu", "4h", 0, 0.325, 0.5], ["F", "4g", 0, 0.2661, 0], ["F", "4i", 0.3946, 0, 0.2335], ["F", "8j", 0.1905, 0.1447, 0.573]], "relaxed_in": "r²SCAN", "before_relaxation": {"source": "a guess, made by putting other elements into another crystal's structure, and relaxing or resizing it with learned potentials", "space_group": "C2/m", "cell": {"a": 6.967, "b": 10.693, "c": 4.326, "beta": 98.3}, "sites": [["K", "2a", 0, 0, 0], ["Eu", "4h", 0, 0.3251, 0.5], ["F", "4g", 0, 0.2671, 0], ["F", "4i", 0.3896, 0, 0.2352], ["F", "8j", 0.1895, 0.1455, 0.5782]]}}, "values": {"formation_energy_eV_per_atom": -3.471, "energy_above_hull_meV_per_atom": 12, "cohesive_energy_eV_per_atom": 4.58, "band_gap_eV": 0.0, "states_at_fermi_level_per_eV_per_atom": 0.82, "unenhanced_sommerfeld_coefficient_mJ_per_K2_per_mol_of_atoms": 1.93, "density_g_per_cm3": 5.16, "volume_Å3_per_atom": 14.48, "magnetic_order": "ferromagnetic", "kind_of_order_is_decided_in_this_method": true, "net_moment_μB_per_formula_unit": 11.0, "dimensions_of_bonding": 3, "is_polar": false, "nearest_neighbours_Å": {"Eu–F": 2.24, "K–F": 2.77}, "neighbours": {"K": "12 F at 2.77 to 3.06 Å [KF₁₂ cuboctahedron]", "Eu": "8 F at 2.24 to 2.34 Å", "F1": "2 Eu at 2.26 Å (147° apart) and 1 K at 2.85 Å", "F2": "2 Eu at 2.27 Å (112° apart) and 1 K at 2.77 Å", "F3": "2 Eu at 2.24 and 2.34 Å (113° apart) and 2 K at 2.88 and 3.06 Å"}, "shortest_distances_of_other_pairs_Å": {"Eu–Eu": 3.75}, "lowest_mixture_of_other_formulas": [{"formula": "KEu2F7", "space_group": "C2/m", "share_of_atoms": 0.909, "formation_energy_eV_per_atom": -3.827, "structure_is_by_analogy": true}, {"formula": "F2", "space_group": "C2/c", "share_of_atoms": 0.091, "formation_energy_eV_per_atom": -0.048, "structure_is_from": "the Materials Project"}], "energy_above_that_mixture_meV_per_atom": 12}, "notes_on_the_results": {"notes": ["Through its 8 F, Eu shares edges with 3 Eu, and corners with 2 Eu. That count leaves out K.", "The relaxed crystal is itself among the listed phases, one built by analogy with a form of KPu₂F₈.", "Its Eu has a moment of about 6 μB, which marks it as trivalent, or nearly so. The real trivalent ion has no moment in its ground state, since its orbital moment, which is left out here, cancels its spin. r²SCAN also puts its one empty majority-spin 4f level at or just above the Fermi level, which closes any real gap or makes it far too narrow.", "Its Fermi level lies about 0.1 eV below a gap of about 0.4 eV, with 1 hole between them for every 11 atoms. r²SCAN puts europium's filled 4f states too high, which often closes a gap, and then makes its magnetic order unreliable. In that functional the crystal's electrons nearly fill whole bands, so the real one may well be a semiconductor."]}, "run_times": {"relaxation_and_ground_state": ["The learned potential PET-OMat, first guess at the structure, which DFT may not use (11 atoms): 16 s on 4 vCPUs (AMD EPYC).", "r²SCAN single point, 5 runs (11 atoms, spin-polarised): from 34 s to 56 s (both of those: 144 k-points, light settings) on 4 vCPUs (Intel Xeon), summing to 3.5 min.", "r²SCAN single point, 14 runs (spin-polarised): from 10 s (22 atoms, 72 k-points, light settings) to 30 s (22 atoms, 294 k-points) on 16 vCPUs, summing to 4.6 min.", "r²SCAN relaxation (11 atoms, 288 k-points, spin-polarised, 8 steps): 60 s on 16 vCPUs (Intel Xeon).", "r²SCAN single point with band energies, 2 runs (11 atoms, 588 k-points, spin-polarised): 34 s (bands at 38 k-points) and 42 s (bands at 394 k-points) on 16 vCPUs (Intel Xeon).", "Together these used 2.1 vCPU-hours."]}}